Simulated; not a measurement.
{"material": "amorphous Ga₀.₆Zr₀.₄O₁.₇ on GaN", "family": "amorphous insulators on GaN and silicon carbide", "design": {"channel": "GaN", "host": "Ga", "guest": "Zr", "share": 0.4, "nitrogen": 0}, "what": "one cell of amorphous Ga₀.₆Zr₀.₄O₁.₇", "formula": "Ga24Zr16O68", "method": "Quenched from the melt with the learned potential PET-MAD, which also gave the vibrations, and relaxed with its cell in r²SCAN (our DFT code). The gap with vibrations is from one snapshot, so its difference from the gap at rest is noisy. A gap is at Γ. It passes over one filled level for every 20 anions, and up to as many empty ones that are spread over fewer than ten atoms. The optical permittivity is from r²SCAN in VASP.", "check_against_measurements": {"summary": "Barriers for holes were compared with 18 photoemission values from three groups, mostly of simple oxides on GaN. A change of insulator within one group's values was 0.63 eV off, against 1.03 eV for predicting no change, but among the metal oxides alone it was hardly better than predicting no change. Barriers for electrons failed the same check (1.6 eV off, no better than no change), and oxynitrides, the interface's own dipole and the other properties are unchecked.", "properties": {"barrier for holes": {"bar": "missed, with an error in a change of 0.63 eV, where 0.5 was allowed and predicting no change gives 1.03", "least_change_taken_as_resolved": "0.65 eV"}}, "failed": {"barrier for electrons": "an error in a change of 1.63 eV, against a bar of 0.50 and 1.60 for predicting no change"}}, "known_limit": "Against 12 measured cases on GaN and SiC, ten of this method's conduction edges were within about 0.8 eV, as often high as low. MgO's was about 3 eV too low, and that of an oxide of Al and Ti 1.5 eV too high. So a change in the barrier for electrons between insulators was no better than predicting none.", "caveats": ["By our own rule, a cell is partly crystallised if its cations' strongest Bragg peak is over half a perfect crystal's. Glassy ones have 0.15 to 0.4 of it, and some lie between.", "The hybrid's gaps of these glasses can miss those of real films by about 2 eV either way. Silica's is 9.9 eV against a measured 8.9 (Afanas'ev and Stesmans, 2000), and MgO's barriers on GaN are 2.3 eV for holes and 0.1 for electrons, against a measured 1.2 and 2.8 (Supardan and colleagues, 2019)."], "quench_ps": 14.4, "partly_crystallised": false, "density_g_cm3": 4.888, "optical_permittivity_zz": 3.655, "gap_ev": {"r2scan": 3.669, "hse06": 4.76, "dielectric_dependent_pbe0": 5.732, "dielectric_dependent_pbe0_with_vibrations": 5.444}, "cations": {"Ga": {"anions_around": 4.417, "median_bond_angstrom": 1.874}, "Zr": {"anions_around": 6.562, "median_bond_angstrom": 2.146}}, "largest_force_left_ev_angstrom": 0.029, "structure_from_learned_potential": {"lattice_angstrom": [[11.302, 0.0, 0.0], [0.0, 11.302, 0.0], [0.0, 0.0, 11.302]], "sites_fractional": [["O", 0.0578, 0.2687, 0.3109], ["O", 0.4112, 0.2985, 0.5792], ["Ga", 0.5543, 0.9812, 0.7899], ["O", 0.7943, 0.2161, 0.7056], ["O", 0.5083, 0.6742, 0.4212], ["O", 0.2087, 0.2315, 0.6832], ["O", 0.4633, 0.9331, 0.929], ["O", 0.8795, 0.9401, 0.1686], ["O", 0.3673, 0.8917, 0.3419], ["Ga", 0.5475, 0.748, 0.5614], ["O", 0.853, 0.4014, 0.824], ["Zr", 0.8855, 0.5229, 0.1933], ["O", 0.7674, 0.5644, 0.0682], ["Zr", 0.5978, 0.5179, 0.0623], ["O", 0.4045, 0.1699, 0.3534], ["Zr", 0.1302, 0.1109, 0.9005], ["O", 0.5353, 0.1321, 0.8634], ["Zr", 0.9136, 0.5609, 0.7668], ["Zr", 0.6195, 0.5197, 0.3592], ["O", 0.8287, 0.1871, 0.3308], ["O", 0.7177, 0.016, 0.7205], ["O", 0.9648, 0.6748, 0.2276], ["Zr", 0.6905, 0.323, 0.8376], ["Ga", 0.3684, 0.3166, 0.4252], ["Zr", 0.4945, 0.4468, 0.6605], ["Ga", 0.7539, 0.9427, 0.067], ["O", 0.05, 0.5299, 0.4135], ["O", 0.2546, 0.7582, 0.7744], ["Zr", 0.4711, 0.0264, 0.4648], ["O", 0.5909, 0.9335, 0.3534], ["Ga", 0.6007, 0.6574, 0.8057], ["Ga", 0.3451, 0.1904, 0.2034], ["Zr", 0.0907, 0.7023, 0.3435], ["Ga", 0.4234, 0.0838, 0.9857], ["Ga", 0.1604, 0.0951, 0.6038], ["O", 0.9367, 0.3218, 0.5394], ["O", 0.3977, 0.4735, 0.0633], ["O", 0.7681, 0.6751, 0.804], ["O", 0.3222, 0.0433, 0.1274], ["Ga", 0.2898, 0.899, 0.1955], ["O", 0.0206, 0.0844, 0.5175], ["O", 0.1375, 0.8499, 0.1901], ["Zr", 0.7434, 0.0381, 0.3273], ["Ga", 0.0305, 0.9447, 0.1099], ["O", 0.4436, 0.87, 0.5561], ["O", 0.397, 0.3488, 0.8303], ["O", 0.6328, 0.8418, 0.1117], ["Ga", 0.9427, 0.3013, 0.7109], ["Ga", 0.307, 0.6612, 0.6595], ["O", 0.2349, 0.576, 0.2841], ["Ga", 0.7984, 0.7631, 0.431], ["O", 0.0095, 0.6918, 0.827], ["O", 0.4842, 0.6445, 0.676], ["Ga", 0.8296, 0.0951, 0.8341], ["O", 0.8107, 0.4862, 0.3582], ["O", 0.9539, 0.7404, 0.4603], ["O", 0.6011, 0.8257, 0.7714], ["O", 0.4296, 0.2281, 0.068], ["Zr", 0.0667, 0.2867, 0.1312], ["Ga", 0.3379, 0.3447, 0.9846], ["O", 0.2893, 0.0322, 0.5283], ["O", 0.6252, 0.3524, 0.0004], ["O", 0.1412, 0.0048, 0.7377], ["O", 0.602, 0.4721, 0.5269], ["O", 0.8863, 0.3303, 0.1193], ["O", 0.0566, 0.109, 0.0773], ["Ga", 0.6645, 0.1501, 0.6237], ["Ga", 0.1469, 0.429, 0.3238], ["O", 0.8396, 0.9307, 0.4283], ["O", 0.982, 0.1698, 0.8132], ["O", 0.7094, 0.7788, 0.5719], ["O", 0.6394, 0.1167, 0.468], ["O", 0.2499, 0.3241, 0.2128], ["Ga", 0.9868, 0.9105, 0.5057], ["O", 0.7043, 0.6962, 0.3202], ["Ga", 0.9143, 0.4781, 0.4848], ["Ga", 0.5035, 0.8055, 0.0145], ["O", 0.5045, 0.0676, 0.6481], ["Ga", 0.9611, 0.209, 0.4233], ["O", 0.0566, 0.4613, 0.1718], ["Ga", 0.3676, 0.5125, 0.2189], ["O", 0.5372, 0.6608, 0.9547], ["O", 0.2417, 0.7135, 0.5228], ["O", 0.2155, 0.3623, 0.4631], ["O", 0.123, 0.8787, 0.4209], ["Zr", 0.7864, 0.8392, 0.7356], ["O", 0.6091, 0.4883, 0.8019], ["O", 0.7675, 0.1929, 0.9482], ["Zr", 0.5319, 0.7803, 0.2769], ["O", 0.6537, 0.4023, 0.2131], ["O", 0.4456, 0.4302, 0.3408], ["O", 0.952, 0.8749, 0.6681], ["O", 0.8623, 0.5651, 0.6064], ["Zr", 0.7281, 0.2594, 0.1208], ["O", 0.6903, 0.0823, 0.1532], ["O", 0.4007, 0.7912, 0.1403], ["Ga", 0.1913, 0.3893, 0.6261], ["O", 0.309, 0.4989, 0.6593], ["O", 0.0879, 0.9299, 0.9497], ["Ga", 0.2775, 0.8666, 0.4849], ["O", 0.0545, 0.4289, 0.7096], ["O", 0.8105, 0.9425, 0.9098], ["O", 0.3062, 0.1101, 0.8702], ["Zr", 0.1035, 0.8366, 0.7961], ["O", 0.5843, 0.2823, 0.6974], ["O", 0.5224, 0.6008, 0.2082], ["Zr", 0.3997, 0.2002, 0.7371], ["O", 0.1803, 0.2838, 0.9806]]}, "structure_after_r2scan": {"lattice_angstrom": [[11.207, 0.128, 0.145], [0.128, 11.385, -0.026], [0.145, -0.026, 11.241]], "sites_fractional": [["O", 0.0559, 0.2741, 0.3131], ["O", 0.4086, 0.2975, 0.5796], ["Ga", 0.5616, 0.9786, 0.7882], ["O", 0.7934, 0.2072, 0.7055], ["O", 0.5158, 0.6781, 0.4248], ["O", 0.206, 0.2285, 0.6863], ["O", 0.4753, 0.937, 0.932], ["O", 0.8784, 0.9493, 0.1677], ["O", 0.3718, 0.8937, 0.3416], ["Ga", 0.5508, 0.7509, 0.5681], ["O", 0.8378, 0.3982, 0.8187], ["Zr", 0.8825, 0.5304, 0.1952], ["O", 0.7748, 0.567, 0.0591], ["Zr", 0.6047, 0.5193, 0.0604], ["O", 0.4106, 0.1712, 0.3521], ["Zr", 0.1323, 0.1143, 0.8987], ["O", 0.5411, 0.1349, 0.8606], ["Zr", 0.9081, 0.5568, 0.7737], ["Zr", 0.6222, 0.5224, 0.3631], ["O", 0.8288, 0.187, 0.3238], ["O", 0.7204, 0.0066, 0.7181], ["O", 0.9657, 0.6761, 0.2364], ["Zr", 0.6789, 0.3118, 0.8388], ["Ga", 0.3725, 0.3174, 0.4246], ["Zr", 0.4905, 0.4433, 0.6624], ["Ga", 0.7531, 0.9469, 0.0655], ["O", 0.0549, 0.5318, 0.4235], ["O", 0.2266, 0.7418, 0.7701], ["Zr", 0.473, 0.0261, 0.4633], ["O", 0.5963, 0.9314, 0.3528], ["Ga", 0.5885, 0.6505, 0.8047], ["Ga", 0.3462, 0.1899, 0.2046], ["Zr", 0.0946, 0.7017, 0.3498], ["Ga", 0.4282, 0.0862, 0.9856], ["Ga", 0.1576, 0.0969, 0.6014], ["O", 0.9323, 0.3228, 0.5423], ["O", 0.4016, 0.4739, 0.064], ["O", 0.7523, 0.6584, 0.8024], ["O", 0.3262, 0.0447, 0.1295], ["Ga", 0.292, 0.9022, 0.1972], ["O", 0.0189, 0.0885, 0.5142], ["O", 0.1394, 0.8552, 0.1899], ["Zr", 0.7465, 0.037, 0.3216], ["Ga", 0.0333, 0.9511, 0.1112], ["O", 0.4421, 0.8709, 0.5575], ["O", 0.3944, 0.3446, 0.8302], ["O", 0.6382, 0.8415, 0.1127], ["Ga", 0.937, 0.2993, 0.7129], ["Ga", 0.3, 0.6565, 0.6534], ["O", 0.2346, 0.5747, 0.2848], ["Ga", 0.8033, 0.7618, 0.4269], ["O", 0.9588, 0.7241, 0.8116], ["O", 0.477, 0.6431, 0.6759], ["Ga", 0.8303, 0.0878, 0.829], ["O", 0.8147, 0.4884, 0.3645], ["O", 0.9571, 0.7413, 0.4698], ["O", 0.6012, 0.8196, 0.7685], ["O", 0.4303, 0.2288, 0.0671], ["Zr", 0.0685, 0.2902, 0.1321], ["Ga", 0.3392, 0.3475, 0.988], ["O", 0.2893, 0.0345, 0.5234], ["O", 0.627, 0.351, 0.0067], ["O", 0.1467, 0.0037, 0.735], ["O", 0.6022, 0.471, 0.5291], ["O", 0.8909, 0.3314, 0.1106], ["O", 0.0636, 0.1125, 0.0801], ["Ga", 0.6667, 0.1423, 0.6224], ["Ga", 0.1471, 0.4289, 0.3259], ["O", 0.8428, 0.9282, 0.4196], ["O", 0.9828, 0.1688, 0.8124], ["O", 0.7145, 0.7753, 0.571], ["O", 0.6412, 0.1149, 0.4657], ["O", 0.2509, 0.325, 0.2121], ["Ga", 0.9845, 0.9157, 0.504], ["O", 0.7126, 0.6934, 0.3146], ["Ga", 0.9163, 0.479, 0.4894], ["Ga", 0.5102, 0.8078, 0.0159], ["O", 0.5057, 0.0637, 0.6479], ["Ga", 0.956, 0.2117, 0.4222], ["O", 0.0536, 0.4637, 0.1769], ["Ga", 0.373, 0.5158, 0.2203], ["O", 0.5355, 0.6613, 0.9589], ["O", 0.2477, 0.7123, 0.5139], ["O", 0.2157, 0.3591, 0.4638], ["O", 0.1257, 0.8787, 0.4236], ["Zr", 0.7937, 0.8223, 0.7415], ["O", 0.5941, 0.4803, 0.8086], ["O", 0.7689, 0.1876, 0.9481], ["Zr", 0.5361, 0.7812, 0.2772], ["O", 0.6689, 0.4135, 0.2119], ["O", 0.4499, 0.4309, 0.3411], ["O", 0.9488, 0.894, 0.6661], ["O", 0.8639, 0.5652, 0.6143], ["Zr", 0.735, 0.2593, 0.1213], ["O", 0.6855, 0.0844, 0.1523], ["O", 0.4044, 0.7925, 0.1417], ["Ga", 0.1896, 0.3852, 0.6281], ["O", 0.304, 0.4957, 0.6585], ["O", 0.0828, 0.9363, 0.9476], ["Ga", 0.2809, 0.8673, 0.4855], ["O", 0.0507, 0.4261, 0.7158], ["O", 0.8098, 0.9381, 0.9082], ["O", 0.31, 0.1052, 0.8702], ["Zr", 0.0885, 0.8451, 0.7919], ["O", 0.5831, 0.2785, 0.6914], ["O", 0.5251, 0.6022, 0.2094], ["Zr", 0.3995, 0.1976, 0.7358], ["O", 0.1816, 0.2869, 0.979]]}, "run_times": ["r²SCAN and HSE06 on the channel's crystal in our DFT code (4 atoms): 11 s on 16 vCPUs (Intel Xeon).", "melt, quench and vibrations of the glass with PET-MAD, 6 runs (108 atoms): 845 to 2,530 s each on 4 vCPUs (AMD EPYC, Intel Xeon).", "r²SCAN relaxation of the glass in our DFT code, 6 runs (108 atoms): 100 to 278 s each on 16 vCPUs (AMD EPYC, Intel Xeon).", "levels of the glass in our DFT code, once with HSE06 and twice with dielectric-dependent PBE0, 6 runs (108 atoms): 224 to 487 s each on 16 vCPUs (AMD EPYC, Intel Xeon).", "melt and quench of the insulator on the channel with PET-MAD, 10 runs (293 atoms): 743 to 3,236 s each on 16 vCPUs (AMD EPYC, Intel Xeon).", "r²SCAN relaxation of the stack in our DFT code, 10 runs (383 atoms): 371 to 941 s each on 16 vCPUs (AMD EPYC, Intel Xeon)."]}